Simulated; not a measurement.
{"material": "amorphous Si₈₅Al₁₅ oxynitride with 62% N", "family": "silicate glasses and oxynitrides", "design": {"base": "Si", "second": "Al", "second_percent": 15, "third": null, "third_percent": 0, "fourth": null, "fourth_percent": 0, "nitrogen": 62}, "nominal_atomic_percent": {"Al": 6.07, "N": 36.89, "O": 22.61, "Si": 34.42}, "method": "One cell of this glass, which learned potentials quenched from the melt and DFT then relaxed. One cell's values scatter about the glass's. Springs kept the hot anions from pairing. So fast a quench leaves more disorder than a real glass has, and the composition may really crystallise or unmix. VASP then calculated the cells in r²SCAN+rVV10 at one k-point, without spin. A cell counts as relaxed if no force is over 0.15 eV/Å. A learned potential proposes how the ions follow a strain or a field, and directions in which it slides are pinned. That can leave one cell's modulus a fifth too high. The moduli are Voigt's averages, an upper bound. Neighbours are counted within 1.32 times the cation's usual distance to its three nearest anions, and their means are over the cations. The mean bond length averages each kind of bond's median. The formation energy is from the elements' crystals and molecules, whose runs had their own cutoff and k-meshes, with no correction. The electrons' responses are plain r²SCAN's. The spectrum is of independent electrons on a finer mesh, with the empty bands raised by HSE06's shift. Tauc's line is fitted where α is 30,000 to 200,000 per cm, and no gap is given where it ends well below the cells' lowest transitions. The index is at 633 nm, from ε∞ in a finite field, with that spectrum's dispersion.", "check_against_measurements": {"summary": "Against measurements on dense films and bulk glasses of oxides and oxynitrides, this method's mean error, and its root-mean-square error in a change, were: density 1% low and 5% (45 cases); Young's modulus 18% low and 21% (29 cases); index 1% high and 3% (34 cases); dielectric constant κ 3% low and 37% (76 cases); Tauc gap 13% low and 23% (31 cases, and 1 with no value). Over amorphous materials of all sorts, they were 1% high and 2% for 50 bond lengths, and 1% high and 13% for 53 coordination numbers. No formation energy or thermal conductivity was compared.", "properties": {"density": {"bar": "met", "least_change_taken_as_resolved": "12%"}, "Young's modulus": {"bar": "missed, with an error in a change of 21% (23% among films), against a bar of 11% and 64% for predicting no change", "least_change_taken_as_resolved": "26%"}, "refractive index": {"bar": "missed, with an error in a change of 4.1% among films, against a bar of 3.5% and 19% for predicting no change", "least_change_taken_as_resolved": "7%"}, "dielectric constant κ": {"bar": "missed, with an error in a change of 37% (45% among films), against a bar of 15% and 90% for predicting no change", "least_change_taken_as_resolved": "45%"}, "Tauc gap": {"bar": "missed, with an error in a change of 23%, against a bar of 9% and 39% for predicting no change", "least_change_taken_as_resolved": "26%"}, "mean bond length": {"bar": "missed, with an error in a change of 2.7% among films, against a bar of 2% and 22% for predicting no change", "least_change_taken_as_resolved": "4%"}, "mean coordination number": {"bar": "missed, with an error in a change of 13% (15% among films), against a bar of 10% and 69% for predicting no change", "least_change_taken_as_resolved": "17%"}}}, "atoms_in_the_cell": {"Al": 6, "N": 36, "O": 23, "Si": 34}, "density_g_per_cm3": 2.783, "youngs_modulus_gpa": 172.898, "mean_coordination": 4.0, "mean_bond_length_angstrom": 1.717, "formation_energy_ev_per_atom": -1.766, "bulk_modulus_gpa": 112.258, "shear_modulus_gpa": 69.532, "failures": [], "structure_from_the_learned_potential": {"cubic_cell_side_angstrom": 10.601, "positions_angstrom": {"Al": [[0.368, 0.777, 0.887], [2.621, 5.858, 3.833], [4.936, 4.116, 7.144], [8.031, 5.467, 4.747], [6.09, 9.053, 3.859], [2.84, 0.322, 3.064]], "N": [[10.472, 1.531, 8.18], [9.682, 5.261, 1.176], [5.505, 9.378, 0.512], [1.8, 7.656, 8.792], [3.182, 5.422, 10.084], [0.902, 6.623, 0.415], [8.139, 3.291, 1.744], [9.353, 9.483, 4.587], [7.747, 1.09, 3.732], [6.467, 5.118, 3.578], [5.648, 5.851, 6.869], [1.835, 1.975, 6.214], [5.628, 2.311, 7.286], [7.53, 7.869, 7.66], [6.905, 2.757, 9.905], [7.626, 9.208, 2.55], [5.893, 2.404, 2.089], [1.765, 10.069, 7.394], [3.087, 4.398, 7.214], [8.325, 5.253, 6.665], [6.956, 10.529, 5.952], [0.583, 3.325, 2.642], [5.7, 4.79, 0.886], [5.949, 9.98, 8.263], [9.586, 6.962, 9.223], [3.77, 5.578, 2.452], [10.187, 0.269, 2.509], [1.736, 10.423, 4.507], [4.059, 6.515, 4.732], [0.918, 6.079, 3.305], [10.354, 2.441, 0.269], [4.796, 3.791, 9.071], [10.229, 4.492, 8.976], [7.777, 0.547, 0.94], [9.895, 1.094, 5.431], [0.192, 3.759, 6.52]], "O": [[3.081, 2.066, 3.443], [3.044, 3.441, 1.149], [3.271, 9.44, 2.306], [4.06, 0.29, 6.059], [0.177, 6.438, 6.956], [9.443, 4.606, 4.196], [7.044, 5.515, 9.129], [8.048, 7.177, 4.295], [5.798, 8.339, 5.638], [1.911, 3.058, 9.219], [5.311, 7.788, 2.745], [5.568, 2.086, 4.832], [5.283, 10.56, 3.433], [1.896, 4.404, 4.747], [9.85, 7.816, 2.305], [0.586, 10.369, 10.071], [4.767, 1.092, 9.835], [3.54, 9.47, 9.302], [3.475, 7.651, 0.554], [1.954, 1.095, 1.581], [9.995, 9.089, 8.137], [3.722, 8.002, 7.027], [8.052, 8.838, 10.317]], "Si": [[2.359, 6.898, 10.268], [2.784, 8.83, 8.047], [0.118, 2.04, 6.546], [1.923, 3.667, 6.25], [0.398, 4.538, 3.838], [8.503, 0.261, 2.479], [0.077, 10.599, 4.195], [6.217, 4.374, 9.936], [7.151, 9.546, 0.861], [0.241, 7.491, 8.185], [5.066, 6.136, 3.378], [6.603, 4.039, 2.242], [8.586, 8.267, 8.938], [4.33, 8.595, 1.51], [0.116, 6.497, 1.904], [0.452, 10.53, 8.489], [3.928, 4.804, 0.986], [4.99, 10.088, 9.581], [8.832, 8.287, 3.459], [0.259, 2.87, 9.324], [7.178, 6.117, 7.579], [5.551, 2.204, 8.968], [9.917, 5.005, 7.282], [6.581, 9.179, 7.003], [2.167, 2.617, 2.228], [2.407, 0.398, 6.006], [7.195, 2.135, 0.877], [10.189, 5.716, 10.215], [5.521, 1.096, 6.14], [8.399, 0.297, 5.117], [6.065, 1.42, 3.449], [3.075, 4.167, 8.936], [4.712, 7.078, 6.136], [9.823, 3.555, 1.476]]}}, "structure_relaxed_by_dft": {"cubic_cell_side_angstrom": 10.588, "positions_angstrom": {"Al": [[0.388, 0.765, 0.892], [2.61, 5.872, 3.838], [4.933, 4.108, 7.128], [8.011, 5.438, 4.744], [6.061, 9.045, 3.85], [2.88, 0.301, 3.069]], "N": [[10.445, 1.536, 8.165], [9.681, 5.244, 1.173], [5.492, 9.371, 0.516], [1.793, 7.647, 8.777], [3.151, 5.404, 10.077], [0.897, 6.64, 0.42], [8.133, 3.286, 1.744], [9.334, 9.474, 4.569], [7.719, 1.072, 3.721], [6.455, 5.103, 3.583], [5.64, 5.844, 6.852], [1.829, 1.969, 6.203], [5.609, 2.316, 7.282], [7.508, 7.863, 7.654], [6.9, 2.764, 9.896], [7.601, 9.19, 2.552], [5.887, 2.401, 2.079], [1.747, 10.052, 7.375], [3.085, 4.387, 7.202], [8.316, 5.241, 6.659], [6.95, 10.539, 5.969], [0.597, 3.313, 2.645], [5.693, 4.802, 0.893], [5.944, 9.991, 8.264], [9.577, 6.95, 9.197], [3.75, 5.575, 2.453], [10.178, 0.268, 2.502], [1.744, 10.399, 4.495], [4.055, 6.524, 4.724], [0.908, 6.075, 3.31], [10.355, 2.432, 0.273], [4.792, 3.8, 9.067], [10.234, 4.49, 8.962], [7.768, 0.54, 0.935], [9.887, 1.089, 5.417], [0.196, 3.763, 6.498]], "O": [[3.103, 2.052, 3.454], [3.062, 3.418, 1.147], [3.244, 9.386, 2.304], [4.057, 0.292, 6.054], [0.178, 6.438, 6.928], [9.424, 4.585, 4.176], [7.039, 5.521, 9.119], [8.033, 7.148, 4.304], [5.796, 8.346, 5.627], [1.919, 3.029, 9.197], [5.314, 7.771, 2.724], [5.566, 2.095, 4.83], [5.235, 10.551, 3.433], [1.909, 4.405, 4.734], [9.819, 7.805, 2.302], [0.583, 10.349, 10.056], [4.756, 1.109, 9.84], [3.52, 9.487, 9.287], [3.504, 7.626, 0.517], [1.973, 1.081, 1.59], [9.97, 9.087, 8.119], [3.735, 8.007, 7.03], [8.045, 8.815, 10.311]], "Si": [[2.352, 6.89, 10.253], [2.772, 8.826, 8.038], [0.116, 2.042, 6.53], [1.925, 3.661, 6.232], [0.399, 4.53, 3.835], [8.495, 0.254, 2.473], [0.085, 10.578, 4.182], [6.212, 4.382, 9.932], [7.139, 9.531, 0.86], [0.241, 7.491, 8.159], [5.055, 6.125, 3.37], [6.592, 4.033, 2.243], [8.569, 8.248, 8.928], [4.324, 8.572, 1.499], [0.111, 6.493, 1.907], [0.445, 10.525, 8.475], [3.917, 4.802, 0.986], [4.976, 10.091, 9.578], [8.805, 8.263, 3.464], [0.264, 2.864, 9.31], [7.167, 6.111, 7.564], [5.549, 2.211, 8.962], [9.907, 5.001, 7.269], [6.572, 9.181, 7.004], [2.183, 2.605, 2.237], [2.404, 0.394, 5.992], [7.192, 2.129, 0.871], [10.18, 5.711, 10.202], [5.517, 1.102, 6.14], [8.385, 0.3, 5.111], [6.039, 1.424, 3.442], [3.072, 4.155, 8.92], [4.71, 7.078, 6.129], [9.818, 3.538, 1.482]]}}, "run_times": ["melt and quench on the learned potential PET-MAD-S 1.6 (with VASP's single points, to correct its pressure), 6 runs (99 to 101 atoms): 5,677 to 8,436 s each on 4 vCPUs (AMD EPYC).", "r²SCAN+rVV10 relaxation in VASP, 6 runs (99 to 101 atoms): 157 to 412 s each on 16 vCPUs (AMD EPYC, Intel Xeon).", "r²SCAN response to a field in VASP, 4 runs (99 to 101 atoms): 530 to 1,047 s each on 16 vCPUs (AMD EPYC, Intel Xeon).", "r²SCAN+rVV10 force constants in VASP, 4 runs (99 to 101 atoms): 413 to 717 s each on 16 vCPUs (AMD EPYC, Intel Xeon).", "r²SCAN+rVV10 elastic constants in VASP, 6 runs (99 to 101 atoms): 485 to 1,148 s each on 16 vCPUs (AMD EPYC, Intel Xeon).", "HSE06 levels in VASP, 4 runs (99 to 101 atoms): 94 to 132 s each on 16 vCPUs (AMD EPYC).", "r²SCAN optical spectrum in VASP, 4 runs (99 to 101 atoms): 345 to 1,259 s each on 16 vCPUs (AMD EPYC, Intel Xeon)."]}